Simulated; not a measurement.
{"formula": "Li4U3NpS8", "space_group": "R-3m", "property": "Bader charges", "method": {"name": "r²SCAN, with Bader's analysis of the density", "program": "our DFT code", "known_error": "In our tests on over 100 crystals, our DFT code's and VASP's mean charges of an element differed by 0.01 e in the median, and by about 0.3 e at most, in perchlorates, where our DFT code's match a calculation with all the electrons."}, "notes": ["A Bader charge is not an oxidation state: in a salt it's usually smaller, and in an alloy it also counts how the atoms share the space.", "Our own script averages the atoms' charges, and gives any maximum of the density on a bond between two like atoms of a non-metal or metalloid to those atoms.", "Electrons between the atoms, as in an electride, count as an atom's unless the density has a maximum there.", "The values leave out spin–orbit coupling.", "The remaining notes are on the crystal's structure and ground state.", "A partly filled 5f shell has several states in r²SCAN, and a calculation can end in one that is up to 0.1 eV per atom above the lowest, with another gap and another ranking of the magnetic orders.", "The ground state's moments on uranium and neptunium are the spins alone, without the orbital moments that spin–orbit coupling brings. The real moments on uranium and neptunium, and their order, may be quite different, or they may vanish.", "r²SCAN puts the filled 5f levels of uranium and neptunium too high and the empty ones too low, which can close a gap, and then makes its magnetic order unreliable.", "r²SCAN can give a metal moments that are too large, or that the real one lacks, and can choose the wrong order."], "caution": "The crystal's structure or ground state is in some doubt; see the notes after the results.", "values": {"mean_charges_e": {"Li": 0.91, "U": 1.89, "Np": 1.79, "S": -1.39}, "mean_basin_volumes_Å3": {"Li": 4.0, "U": 20.7, "Np": 20.7, "S": 30.2}}, "structure": {"cell": {"a": 7.924, "c": 18.786}, "sites": [["Li", "3a", 0, 0, 0], ["Li", "9e", 0.5, 0, 0], ["U", "9d", 0.5, 0, 0.5], ["Np", "3b", 0, 0, 0.5], ["S", "6c", 0, 0, 0.253], ["S", "18h", 0.166, 0.834, 0.0808]], "relaxed_in": "r²SCAN", "starting_structure": "a calculated one from the Alexandria database"}, "ground_state": {"method": "r²SCAN", "program": "our DFT code", "energy_above_hull_meV_per_atom": 43, "magnetic_order": "ferromagnetic"}, "notes_on_the_results": {"notes": ["The remaining notes are on the crystal's structure and ground state.", "The ground state's bands, in r²SCAN, touch or overlap only slightly, and that functional can close a real gap.", "Spin–orbit coupling takes the ground state's density of states at the Fermi level from 0.16 to 0.38 per eV per atom."]}, "run_times": {"this_property": ["Our DFT code, r²SCAN single point with Bader charges (16 atoms, 9×9×9 k-mesh, spin-polarised): 2.5 min on 16 vCPUs (Intel Xeon)."]}}